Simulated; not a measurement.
{"formula": "AuV2O6", "space_group": "Ibam", "property": "magnetic ground state among collinear orders", "method": {"name": "r²SCAN+U (U = 1 eV on V)", "program": "dft", "known_error": "On oxides and halides with a U in our tests, it told rightly whether a magnet has a net moment or is an antiferromagnet in 158 of 184, missed measured ordered moments by 0.3 μB on average, and gave an order to 10 of 11 that really have none. Its competing phases and elements may have used any of our builds. Put on one zero, their energies agreed within 0.13 meV per atom in nine of ten, but about one magnetic run in fifty ended in another state."}, "notes": ["The moments are spins alone, and a site's is that within a sphere whose radius is about 0.4 of its atom's shortest bond.", "A label such as O2 counts that element's sites, in the structure's order.", "The values with spin–orbit coupling rest on a further run, with no atom moved and the spins started along c. All the others leave it out.", "With spin–orbit coupling a gap in r²SCAN+U is usually too narrow, so it needn't be nearer the real one than the gap without."], "caution": "Some of these results are doubtful; see the notes after them.", "structure": {"cell": {"a": 5.836, "b": 13.86, "c": 6.591}, "sites": [["Au", "4a", 0, 0, 0.25], ["V", "8j", 0.2412, 0.3216, 0], ["O", "8j", 0.0205, 0.7428, 0], ["O", "16k", 0.2388, 0.1107, 0.2906]], "relaxed_in": "r²SCAN+U (U = 1 eV on V)", "starting_structure": "a calculated one from the Alexandria database"}, "values": {"magnetic_order": "antiferromagnetic", "kind_of_order_is_decided_in_this_method": true, "net_moment_μB_per_formula_unit": 0.0, "site_moments_μB": {"Au": [0.35, -0.35], "O2": [0.04, -0.04]}, "with_spin_orbit": {"sizes_of_spin_moments_μB": {"Au": 0.34}}, "without_it_on_the_same_k_points": {"sizes_of_spin_moments_μB": {"Au": 0.35}}, "list_of_orders": [{"order": "spins opposed in all of the Au–Au pairs at 3.31 Å, none at 5.85 Å and none at 7.49 Å", "energy_meV_per_magnetic_atom": -40}, {"order": "spins opposed in all of the Au–Au pairs at 3.31 Å, all at 5.85 Å and half at 7.49 Å", "energy_meV_per_magnetic_atom": -39}, {"order": "the ground state's order (spins opposed in all of the Au–Au pairs at 3.31 Å, none at 5.85 Å and all at 7.49 Å)", "energy_meV_per_magnetic_atom": -39}, {"order": "spins opposed in half of the Au–Au pairs at 3.31 Å, none at 5.85 Å and half at 7.49 Å", "energy_meV_per_magnetic_atom": -22}, {"order": "parallel spins", "energy_meV_per_magnetic_atom": 0}]}, "ground_state": {"method": "r²SCAN+U", "program": "dft", "energy_above_hull_meV_per_atom": 107}, "notes_on_the_results": {"notes": ["By their coarse meshes of k-points, the list's energies can be several meV off.", "Another structure of this formula, one built by analogy with a form of CuV₂O₆, in space group P-1, lies 54 meV per atom below the crystal.", "Spins are opposed in all of the Au–Au pairs at 3.30 Å. The spins form alternating (011) layers, 3.0 Å apart.", "This is the lowest state found from 13 collinear starts. The list's distances and energies, per Au, are from rougher runs with fewer k-points, on the structure relaxed from parallel spins. With the two compared states relaxed and with the full k-points, this state lies 52 meV per Au below parallel spins. The order that is lowest in the list has no final run to set against this one, so the pattern of the opposed spins is in doubt. The list leaves out further states, from −22 up. In the list, the state at 0 is a metal.", "The crystal has moments on Au, which has no U, and in our tests on such compounds the gap in r²SCAN+U was typically a third of HSE06's."]}}